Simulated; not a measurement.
{"formula": "GaSe2", "space_group": "P1", "property": "point defect", "of": {"defect": "Sb on Se's site", "site": ["Se", "1a", 0.4014, 0.4863, 0.4292]}, "method": {"name": "DD-RSH-CAM supercell at one k-point, with the atoms held where r²SCAN+rVV10 left them after a search in PBEsol, and corrected for its size", "program": "VASP 6.6.1, with our DFT code for the band gap and the permittivities, and pydefect 0.10.1 for the correction", "known_error": "Four deep acceptors' levels were 0.4 to 1.2 eV deeper than measured."}, "notes": ["Only the nearest neighbours are listed, so longer bonds may be left out."], "caution": "Some of these results are doubtful; see the notes after them.", "values": {"host_band_gap_eV": 1.8, "stable_charges": [1, 0, -1], "transition_levels": [{"charges": "+1/0", "above_valence_band_eV": 0.93, "below_conduction_band_eV": 0.87}, {"charges": "0/-1", "above_valence_band_eV": 1.13, "below_conduction_band_eV": 0.67}]}, "structure": {"cell": {"a": 3.849, "b": 6.041, "c": 6.901, "alpha": 69.54, "beta": 87.06, "gamma": 81.91}, "sites": [["Ga", "1a", 0, 0, 0], ["Ga", "1a", 0.324, 0.582, 0.739], ["Se", "1a", 0.1234, 0.9949, 0.6667], ["Se", "1a", 0.4014, 0.4863, 0.4292], ["Se", "1a", 0.4973, 0.8919, 0.2387], ["Se", "1a", 0.8427, 0.4184, 0.9709]], "relaxed_in": "r²SCAN+rVV10", "starting_structure": "a calculated one from the Alexandria database"}, "ground_state": {"method": "r²SCAN+rVV10", "program": "our DFT code", "energy_above_hull_meV_per_atom": 82, "magnetic_order": "none"}, "notes_on_the_results": {"notes": ["Charges from +1 to −1 were calculated, in a supercell of 48 atoms whose images lie 10.6 Å apart. There, at one mean-value k-point, away from Γ, VASP relaxed eleven defect structures with PBEsol, and then, with r²SCAN+rVV10, the best at each charge that the defect held. A relaxation stops, often at its first step in the second functional, once it is predicted to gain under 4 meV more in the first or 8 meV in the second, and that gain is counted. One that runs out of steps may have up to 50 meV left. The size correction (after Kumagai and Oba) uses a static permittivity of 8.3 to 17.6 by axis. Of three sites it is on the one that is lowest at a charge of −1, by 0.33 and 0.94 eV in PBEsol. Its other charges were started only there, and on another site its levels may differ. Of the four sites that Se has, only three were calculated.", "VASP then ran DD-RSH-CAM on three of the defect's structures and on the perfect cell, with the atoms held. Those are the states that were stable in r²SCAN or might become so, and the hybrid hasn't tested any other charge. The valence-band top is the perfect cell's highest level, moved by r²SCAN's step from its k-point to the true top, and the gap of 1.8 eV is DD-RSH-CAM's by our DFT code. DD-RSH-CAM's share of exact exchange falls from 100% at short range to 12% at long range, which is the inverse of the crystal's electronic permittivity, and is half way between at 0.4 Å.", "As the Fermi level rises through the gap, the defect's charge goes from +1 to 0, then −1. (+1/0) lies 0.93 eV above the valence-band top and 0.87 eV below the conduction-band bottom. (0/−1) lies 1.13 eV above the valence-band top and 0.67 eV below the conduction-band bottom.", "Counting from the valence-band top, the study from r²SCAN+rVV10's energies, in HSE06's gap of 1.6 eV, has (+1/0) at 0.76 eV; (0/−1) at 1.00 eV. That puts (+1/0) 0.84 eV and (0/−1) 0.60 eV below HSE06's conduction-band bottom.", "At a charge of −1, it has 3 Se at 2.60 to 3.13 Å and 1 Ga at 2.66 Å, where Se had 1 Ga at 2.40 Å and 2 Se at 2.41 to 3.16 Å, and lies 0.6 Å off the site, and one Se atom has moved 0.8 Å towards the defect's site. At a charge of 0, with one unpaired electron and 69% of the atoms' spin on two Se, it has 1 Ga at 2.69 Å and 4 Se at 2.70 to 3.22 Å, where Se had 1 Ga at 2.40 Å and 2 Se at 2.41 to 3.16 Å, and lies 0.9 Å off the site. At a charge of +1, it has 1 Ga at 2.72 Å and 4 Se at 2.86 to 3.04 Å, where Se had 1 Ga at 2.40 Å and 2 Se at 2.41 to 3.16 Å, and lies 0.9 Å off the site.", "The charge 0 is stable by only 0.10 eV, which is within this method's error, so it may not be stable at all.", "The remaining notes are on the crystal's structure and ground state.", "At its size, the gap in r²SCAN+rVV10 is typically 20 to 40% too narrow, by our tests, and can be under half the real one."]}, "run_times": {"this_property": ["Our DFT code, r²SCAN DFPT permittivity and Born charges with their ground state (6 atoms, 160 k-points, 576-point k-mesh for the density and further k-points of its own for the field's response): 2.2 min on 16 vCPUs (AMD EPYC).", "Our DFT code, RPA@r²SCAN dielectric matrix at one q-point with its ground state (6 atoms, 4 k-points, 1,336 empty bands, 150 eV screening cutoff): 67 s on 16 vCPUs (Intel Xeon).", "Our DFT code, DD-RSH-CAM single point (6 atoms, 112 k-points): 3.4 min on 16 vCPUs (Intel Xeon).", "Our DFT code, DD-RSH-CAM's screened stand-in single point with band energies (6 atoms, 112 k-points, bands at 4 k-points): 95 s on 16 vCPUs (AMD EPYC).", "Our DFT code, r²SCAN single point, 2 runs (6 atoms): 13 s (72 k-points) and 30 s (280 k-points) on 4 vCPUs (AMD EPYC).", "Our DFT code, r²SCAN single point with band energies, 3 runs (6 atoms, 72 k-points): from 17 s (bands at 75 k-points) to 27 s (bands at 216 k-points) on 4 vCPUs (AMD EPYC), summing to 66 s.", "Our DFT code, HSE06 single point with band energies (6 atoms, 112 k-points, bands at 4 k-points): 2.2 min on 16 vCPUs (AMD EPYC).", "Our DFT code, r²SCAN single point with band energies (6 atoms, 144 k-points, bands at 4 k-points): 24 s on 4 vCPUs (Intel Xeon).", "Our DFT code, r²SCAN DFPT Γ-point phonons, permittivity and Born charges with their ground state (6 atoms, 160 k-points, 576-point k-mesh for the density and further k-points of its own for the field's response): 1.9 min on 16 vCPUs (AMD EPYC).", "pydefect, finite-size charge corrections, 12 runs: 2 s each on 4 vCPUs (AMD EPYC), summing to 24 s.", "Its runs, timed or not, include those on the perfect crystal, and the semilocal search for the defect's structures."]}}